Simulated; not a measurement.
{"material": "amorphous SiO₂/largely crystalline HfO₂ with an oxide layer of 75% V and 25% Nb", "family": "dipole layers between amorphous silica and largely crystalline hafnia", "design": {"dopant": "V", "codopant": "Nb", "share": 25}, "added_cations_1e14_per_cm2": {"Nb": 1.81, "V": 5.44}, "method": "Learned potentials made this structure. NEP89 quenched the two films, and PET-MAD relaxed them, and then, with every mass set to 25 u, melted the middle of the stack at 5000 K, held it at 3200 K for 4.5 ps, cooled it to 1400 K in 9 ps and then to 100 K, and relaxed it. r²SCAN at 500 eV (PAW, Γ point, dipole correction) then relaxed it for up to 12 steps, towards 0.12 eV/Å. Atoms tagged 0 stayed where the potentials put them, and those tagged 2 moved as one body. The undoped stacks' and crystalline oxides' values were calculated beforehand in the DFT code, with the same PAW files. A threshold shift is the vacuum step of a blank, which is the same stack with a layer of HfO₂, less this stack's.", "check_against_measurements": "This method missed its check: for six elements, differences between mean shifts were 0.32 V off, where 0.25 was allowed and predicting no change gives 0.44. That supports a large change's direction, and not its size. The other quantities are unchecked. No measured shift was compared for Nb. No measured shift was compared for V.", "limits": "There is no silicon channel, gate metal or fixed charge, and the layer was put at the interface by hand. The potentials have no explicit long-range electrostatics. PET-MAD's energies favour large dipoles more than r²SCAN's do, so it probably exaggerates differences between layers. The slab's free faces can set its gap. The melt's height is fixed by an assumed volume for each oxide, which the added thickness mostly repeats.", "note": "This is one small glass. Its step scatters from glass to glass by 0.6 to 1.2 V, depending on the layer, so only the mean of many is a prediction. A state's shares are as the DFT code divides it among the atoms, and another division would give other shares.", "zero_of_the_shifts": "The blank only adds HfO₂ to HfO₂, which should shift nothing, yet its vacuum step lies 0.26 ± 0.05 V from that of the stack with no layer, for an unknown cause. So the zero of these shifts is unsure by about that much, and those from the blank were mostly more negative than the measured ones.", "threshold_shift_of_all_cells_V": {"mean": -0.271, "standard_error": 0.072, "cells": 125, "mean_from_the_stack_with_no_layer": -0.012}, "r2SCAN": {"vacuum_step_hafnia_less_silica_eV": -1.104, "slab_gap_eV": 1.672, "highest_filled_state_shares": {"O": 0.96, "Si": 0.0, "Hf": 0.04, "V": 0.0, "Nb": 0.0}, "lowest_empty_state_shares": {"O": 0.27, "Si": 0.0, "Hf": 0.02, "V": 0.7, "Nb": 0.01}, "threshold_shift_V": -0.514, "largest_force_left_eV_per_angstrom": 0.116, "dopants": {"Nb": {"effective_coordination_number": 4.91, "oxygen_bond_angstrom": 1.93, "share_of_its_oxygens_on_Si": 0.0, "share_of_its_oxygens_on_Hf": 0.6}, "V": {"effective_coordination_number": 4.1, "oxygen_bond_angstrom": 1.75, "share_of_its_oxygens_on_Si": 0.14, "share_of_its_oxygens_on_Hf": 0.45}}, "Si_O_Si_bridges": 46, "oxygens_on_one_Si": 4, "O_O_bonds": 0}, "structure_from_the_learned_potentials": {"cell_angstrom": [10.5, 10.5, 30.0], "elements": "O O O O Si O Si O O O O O Si O O Si Si Si O Si Si O O O Si O Si O O Si O O O Si O O O O O Si Si O O Si O O O O O Si Si O O O O O O Si Si O Si O O O Si Si O O Si O O Si O O Hf Hf O O O O O O O O O Hf Hf O Hf O Hf Hf Hf Hf O O Hf O Hf O O O O O O O O Hf Hf O Hf Hf Hf O O O Hf O O O O O O Hf O Hf O O O O O O Hf Hf O O O Hf O O O O Hf Hf O O O O O V O O V O V O O O Nb V V O O V O Nb O O O O O O", "tags": "1011000011011110101110010000111011011111000100010111010000001110010100101121121211222112121112222122121112122222112222212112111112122121111222121111111111111111111111111111", "positions_angstrom": [[4.542, 9.901, 11.465], [8.443, 6.073, 7.808], [5.845, 7.109, 13.197], [9.041, 6.777, 19.883], [9.724, 2.888, 8.289], [2.887, 0.908, 7.994], [4.263, 3.494, 6.962], [10.034, 6.24, 5.798], [0.751, 9.341, 10.1], [2.815, 1.008, 12.881], [4.219, 4.968, 6.295], [9.887, 6.521, 10.148], [3.612, 1.766, 9.156], [4.944, 6.634, 10.576], [0.954, 5.328, 12.082], [7.697, 0.242, 5.819], [2.111, 2.068, 11.897], [8.454, 5.959, 6.175], [6.336, 1.23, 11.748], [2.508, 4.931, 11.869], [5.181, 6.078, 12.104], [3.634, 6.554, 8.157], [2.22, 6.694, 5.992], [8.98, 0.689, 11.992], [1.938, 1.7, 6.908], [7.77, 4.581, 5.585], [6.352, 8.117, 6.079], [4.83, 7.526, 5.934], [7.73, 5.038, 10.056], [5.686, 0.212, 10.653], [8.493, 3.213, 11.803], [3.028, 2.708, 6.206], [8.91, 8.796, 8.937], [9.0, 5.56, 9.203], [8.655, 2.882, 7.102], [9.351, 1.972, 9.609], [2.439, 7.514, 10.372], [3.676, 5.767, 12.658], [2.627, 1.799, 10.403], [9.488, 2.033, 11.238], [7.491, 9.409, 8.462], [9.236, 10.458, 5.376], [0.541, 7.594, 7.893], [1.431, 8.425, 11.256], [6.641, 9.567, 5.347], [3.904, 3.24, 8.554], [10.012, 4.357, 8.924], [6.733, 9.779, 9.854], [6.643, 8.289, 7.662], [3.51, 6.46, 9.77], [7.791, 4.66, 11.635], [2.265, 9.121, 12.4], [7.672, 0.173, 7.453], [0.231, 7.758, 12.138], [0.144, 10.117, 7.66], [0.609, 8.67, 5.492], [5.844, 3.1, 6.791], [0.024, 8.908, 8.741], [0.727, 7.261, 6.293], [7.322, 1.73, 5.267], [10.2, 6.299, 11.74], [0.504, 2.191, 11.778], [2.889, 5.04, 10.286], [1.306, 0.767, 5.735], [0.179, 10.134, 6.03], [3.52, 10.058, 12.724], [0.671, 2.4, 7.708], [8.825, 5.712, 12.364], [3.73, 6.478, 6.559], [7.495, 7.1, 5.533], [5.027, 1.116, 9.502], [7.357, 3.101, 6.173], [7.039, 6.069, 17.674], [4.991, 1.836, 21.143], [7.469, 7.152, 24.305], [2.313, 9.22, 18.311], [6.624, 8.366, 15.791], [8.617, 1.903, 24.733], [5.703, 0.111, 16.491], [8.943, 3.654, 22.92], [5.935, 1.176, 18.803], [3.232, 6.038, 18.818], [3.366, 5.399, 24.73], [0.969, 3.65, 22.727], [0.93, 8.902, 24.685], [1.885, 0.622, 20.753], [7.657, 2.697, 19.233], [8.618, 8.901, 24.733], [4.383, 3.551, 20.376], [6.217, 3.655, 22.72], [7.307, 1.34, 16.41], [0.534, 3.58, 20.419], [0.486, 7.334, 20.493], [7.469, 3.653, 24.306], [3.372, 8.906, 24.729], [6.176, 8.904, 24.674], [4.808, 8.905, 23.2], [7.515, 1.738, 14.46], [10.06, 8.903, 23.211], [3.371, 1.903, 24.729], [7.814, 1.244, 20.681], [3.688, 3.653, 22.912], [8.201, 7.113, 14.637], [10.078, 9.01, 21.067], [7.54, 9.299, 19.816], [3.693, 7.153, 22.92], [3.355, 0.25, 19.331], [4.808, 1.905, 23.199], [7.472, 0.151, 24.306], [0.927, 1.904, 24.688], [10.06, 1.904, 23.212], [2.222, 3.651, 24.31], [6.041, 0.121, 20.546], [0.383, 5.437, 21.079], [8.941, 7.156, 22.915], [6.172, 5.404, 24.677], [2.222, 7.153, 24.31], [6.219, 7.151, 22.718], [0.971, 7.156, 22.726], [6.114, 6.906, 19.967], [3.692, 0.155, 22.913], [7.762, 3.275, 17.203], [6.038, 3.94, 19.175], [2.226, 0.152, 24.311], [10.316, 7.968, 15.752], [4.181, 7.26, 20.276], [3.142, 10.358, 16.796], [10.467, 1.578, 20.938], [0.728, 7.651, 18.42], [0.924, 5.407, 24.678], [8.584, 1.05, 18.162], [8.614, 5.405, 24.729], [4.805, 5.402, 23.202], [4.536, 9.082, 15.919], [6.176, 1.906, 24.673], [4.883, 9.03, 21.076], [9.174, 3.68, 19.822], [4.3, 1.339, 17.586], [4.234, 8.169, 18.226], [8.944, 0.153, 22.92], [0.97, 0.152, 22.73], [6.219, 0.152, 22.72], [9.249, 0.067, 19.828], [10.056, 5.406, 23.205], [1.221, 3.826, 18.518], [8.62, 10.205, 15.669], [4.19, 9.598, 14.1], [6.255, 4.832, 12.132], [9.909, 5.74, 17.081], [3.562, 6.596, 17.168], [0.799, 10.425, 19.143], [4.265, 5.393, 21.122], [7.507, 0.756, 12.994], [7.166, 9.759, 13.365], [0.546, 6.8, 16.845], [4.715, 7.001, 15.823], [2.322, 8.32, 20.296], [6.505, 5.147, 15.209], [6.233, 4.478, 16.998], [8.572, 8.581, 15.912], [2.544, 3.915, 17.422], [3.667, 3.054, 18.58], [1.988, 5.585, 16.581], [6.556, 6.849, 14.779], [2.677, 3.459, 12.447], [7.595, 7.39, 19.053], [8.529, 8.475, 17.587], [2.392, 2.523, 20.693], [2.545, 2.637, 16.431], [5.536, 2.608, 16.521], [2.485, 7.944, 16.551], [4.286, 4.84, 16.932]]}, "structure_after_r2SCAN": {"cell_angstrom": [10.5, 10.5, 30.0], "elements": "O O O O Si O Si O O O O O Si O O Si Si Si O Si Si O O O Si O Si O O Si O O O Si O O O O O Si Si O O Si O O O O O Si Si O O O O O O Si Si O Si O O O Si Si O O Si O O Si O O Hf Hf O O O O O O O O O Hf Hf O Hf O Hf Hf Hf Hf O O Hf O Hf O O O O O O O O Hf Hf O Hf Hf Hf O O O Hf O O O O O O Hf O Hf O O O O O O Hf Hf O O O Hf O O O O Hf Hf O O O O O V O O V O V O O O Nb V V O O V O Nb O O O O O O", "tags": "1011000011011110101110010000111011011111000100010111010000001110010100101121121211222112121112222122121112122222112222212112111112122121111222121111111111111111111111111111", "positions_angstrom": [[4.501, 9.899, 11.419], [8.443, 6.073, 7.808], [5.832, 7.149, 13.144], [9.05, 6.956, 19.802], [9.724, 2.888, 8.289], [2.887, 0.908, 7.994], [4.263, 3.494, 6.962], [10.034, 6.24, 5.798], [0.747, 9.345, 10.102], [2.777, 0.998, 12.851], [4.219, 4.968, 6.295], [9.887, 6.518, 10.14], [3.614, 1.768, 9.147], [4.927, 6.623, 10.563], [0.948, 5.34, 12.084], [7.697, 0.242, 5.819], [2.098, 2.08, 11.878], [8.454, 5.959, 6.175], [6.314, 1.214, 11.717], [2.499, 4.935, 11.872], [5.172, 6.076, 12.089], [3.634, 6.554, 8.157], [2.22, 6.694, 5.992], [8.987, 0.698, 11.976], [1.938, 1.7, 6.908], [7.77, 4.581, 5.585], [6.352, 8.117, 6.079], [4.83, 7.526, 5.934], [7.725, 5.036, 10.046], [5.665, 0.196, 10.625], [8.473, 3.21, 11.791], [3.028, 2.708, 6.206], [8.909, 8.795, 8.938], [8.997, 5.558, 9.198], [8.655, 2.882, 7.102], [9.337, 1.973, 9.6], [2.424, 7.512, 10.369], [3.676, 5.761, 12.657], [2.638, 1.81, 10.397], [9.48, 2.046, 11.223], [7.491, 9.409, 8.462], [9.236, 10.458, 5.376], [0.541, 7.594, 7.893], [1.42, 8.423, 11.255], [6.641, 9.567, 5.347], [3.904, 3.24, 8.554], [10.012, 4.357, 8.924], [6.727, 9.765, 9.853], [6.643, 8.289, 7.662], [3.49, 6.455, 9.764], [7.781, 4.663, 11.623], [2.262, 9.086, 12.416], [7.672, 0.173, 7.453], [0.213, 7.76, 12.131], [0.144, 10.117, 7.66], [0.609, 8.67, 5.492], [5.844, 3.1, 6.791], [0.024, 8.908, 8.741], [0.727, 7.261, 6.293], [7.322, 1.73, 5.267], [10.188, 6.301, 11.731], [0.498, 2.22, 11.742], [2.863, 5.04, 10.284], [1.306, 0.767, 5.735], [0.179, 10.134, 6.03], [3.499, 10.06, 12.691], [0.671, 2.4, 7.708], [8.815, 5.708, 12.354], [3.73, 6.478, 6.559], [7.495, 7.1, 5.533], [5.024, 1.098, 9.464], [7.357, 3.101, 6.173], [6.976, 6.192, 17.609], [5.042, 2.019, 21.076], [7.548, 7.334, 24.249], [2.301, 9.375, 18.236], [6.629, 8.481, 15.704], [8.696, 2.084, 24.677], [5.716, 0.207, 16.476], [9.022, 3.836, 22.864], [5.953, 1.31, 18.74], [3.275, 6.156, 18.762], [3.445, 5.58, 24.674], [1.048, 3.831, 22.671], [1.009, 9.084, 24.629], [1.902, 0.779, 20.696], [7.667, 2.845, 19.169], [8.697, 9.082, 24.677], [4.358, 3.71, 20.329], [6.296, 3.836, 22.664], [7.303, 1.445, 16.362], [0.532, 3.745, 20.37], [0.487, 7.497, 20.423], [7.548, 3.834, 24.25], [3.451, 9.088, 24.673], [6.255, 9.086, 24.618], [4.887, 9.086, 23.144], [7.453, 1.766, 14.391], [10.139, 9.085, 23.155], [3.45, 2.085, 24.673], [7.847, 1.405, 20.616], [3.767, 3.834, 22.856], [8.201, 7.177, 14.594], [10.127, 9.19, 21.007], [7.562, 9.454, 19.741], [3.772, 7.335, 22.864], [3.368, 0.389, 19.275], [4.887, 2.086, 23.143], [7.551, 0.333, 24.25], [1.006, 2.086, 24.632], [10.139, 2.085, 23.156], [2.301, 3.833, 24.254], [6.074, 0.284, 20.492], [0.388, 5.607, 21.013], [9.02, 7.337, 22.858], [6.25, 5.585, 24.621], [2.301, 7.334, 24.254], [6.298, 7.333, 22.662], [1.05, 7.337, 22.67], [6.123, 7.086, 19.901], [3.77, 0.337, 22.857], [7.729, 3.393, 17.133], [6.018, 4.069, 19.117], [2.305, 0.334, 24.255], [10.313, 8.109, 15.655], [4.195, 7.424, 20.226], [3.151, 10.493, 16.726], [10.498, 1.735, 20.882], [0.72, 7.818, 18.343], [1.003, 5.589, 24.622], [8.601, 1.185, 18.102], [8.693, 5.587, 24.673], [4.884, 5.584, 23.146], [4.546, 9.187, 15.893], [6.255, 2.087, 24.617], [4.914, 9.195, 21.01], [9.186, 3.83, 19.744], [4.303, 1.462, 17.534], [4.226, 8.311, 18.138], [9.023, 0.334, 22.864], [1.049, 0.333, 22.674], [6.298, 0.334, 22.664], [9.268, 0.223, 19.767], [10.135, 5.588, 23.149], [1.224, 4.008, 18.501], [8.634, 10.327, 15.618], [4.222, 9.65, 14.056], [6.247, 4.836, 12.121], [9.886, 5.892, 17.035], [3.538, 6.725, 17.108], [0.814, 10.585, 19.08], [4.307, 5.565, 21.064], [7.499, 0.759, 12.952], [7.206, 9.746, 13.309], [0.524, 6.946, 16.776], [4.727, 7.096, 15.798], [2.337, 8.454, 20.217], [6.459, 5.239, 15.152], [6.189, 4.582, 16.964], [8.564, 8.695, 15.812], [2.532, 4.036, 17.38], [3.669, 3.185, 18.522], [1.967, 5.727, 16.556], [6.548, 6.927, 14.737], [2.664, 3.461, 12.448], [7.598, 7.541, 18.971], [8.51, 8.569, 17.488], [2.409, 2.684, 20.641], [2.457, 2.767, 16.393], [5.513, 2.717, 16.444], [2.481, 8.075, 16.491], [4.238, 4.95, 16.864]]}, "run_times": ["melt and quench of 2 cells with the learned potential PET-MAD, 64 runs (172 atoms): 3,737 to 7,446 s each on 4 vCPUs (AMD EPYC, Intel Xeon).", "r²SCAN relaxation, 128 runs (172 atoms): 113 to 1,363 s each on 16 vCPUs (AMD EPYC, Intel Xeon).", "HSE06 single point, 4 runs (172 atoms): 660 to 1,230 s each on 16 vCPUs (AMD EPYC, Intel Xeon)."]}